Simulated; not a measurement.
{"formula": "Mn2Pd5Au", "space_group": "Pbam", "property": "relaxed structure and formation energy", "method": {"name": "r²SCAN", "program": "dft", "known_error": "On magnetic metals in our tests, it missed measured formation enthalpies by 0.08 eV per atom and volumes by 2% on average. Its competing phases and elements may have used any of our builds. Put on one zero, their energies agreed within 0.13 meV per atom in nine of ten, but about one magnetic run in fifty ended in another state."}, "notes": ["A learned potential took the relaxation's first steps, and DFT finished it. No distortion of lower symmetry was looked for, except any that an order of spins or orbitals brings, so the crystal may be unstable against one.", "The values with spin–orbit coupling rest on a further run, with no atom moved and the spins started along c. All the others leave it out.", "The hull is built from a list of measured and predicted phases of these elements, in the same method. Most of those were relaxed by a learned potential and then loosely by DFT, which in a few left the potential's cell as it was.", "In our tests the cohesive energies of 22 transition metals missed by 0.4 eV per atom on average, and a compound carries its elements' errors in proportion.", "The states at the Fermi level are averaged over about 0.1 eV.", "A label such as Pd1 counts that element's sites, in the structure's order.", "The formation energy is relative to antiferromagnetic δ-Mn (lower in r²SCAN than its usual form), fcc Pd (ferromagnetic in r²SCAN, unlike the real metal; the moments lower that metal by about 10 meV per Pd atom) and fcc Au.", "Our list of phases has no other structure of this formula, so none was compared.", "r²SCAN can give a metal moments that are too large, or that the real one lacks, and can choose the wrong order."], "structure": {"cell": {"a": 5.546, "b": 11.101, "c": 3.94}, "sites": [["Mn", "4g", 0.2413, 0.1281, 0], ["Pd", "2b", 0, 0, 0.5], ["Pd", "4g", 0.2513, 0.8743, 0], ["Pd", "4h", 0.005, 0.7503, 0.5], ["Au", "2d", 0, 0.5, 0.5]], "relaxed_in": "r²SCAN", "before_relaxation": {"source": "a calculated one from the Open Quantum Materials Database", "space_group": "Pbam", "cell": {"a": 5.586, "b": 11.179, "c": 3.953}, "sites": [["Mn", "4g", 0.2427, 0.1282, 0], ["Pd", "2b", 0, 0, 0.5], ["Pd", "4g", 0.2495, 0.8741, 0], ["Pd", "4h", 0.0027, 0.7505, 0.5], ["Au", "2d", 0, 0.5, 0.5]]}}, "values": {"formation_energy_eV_per_atom": -0.381, "energy_above_hull_meV_per_atom": 5, "cohesive_energy_eV_per_atom": 4.18, "band_gap_eV": 0.0, "states_at_fermi_level_per_eV_per_atom": 0.62, "unenhanced_sommerfeld_coefficient_mJ_per_K2_per_mol_of_atoms": 1.46, "density_g_per_cm3": 11.48, "volume_Å3_per_atom": 15.16, "magnetic_order": "ferromagnetic", "kind_of_order_is_decided_in_this_method": true, "net_moment_μB_per_formula_unit": 9.39, "formation_energy_with_spin_orbit_eV_per_atom": -0.384, "band_gap_with_spin_orbit_eV": 0.0, "states_at_fermi_level_with_spin_orbit_per_eV_per_atom": 0.62, "dimensions_of_bonding": 3, "is_polar": false, "nearest_neighbours_Å": {"Mn–Pd": 2.73, "Pd–Pd": 2.76, "Pd–Au": 2.77}, "neighbours": {"Mn": "10 Pd at 2.73 to 2.82 Å and 2 Au at 2.82 Å [cuboctahedron]", "Pd1": "6 Pd (2 at 2.77 and 4 at 2.79 Å), 2 Au at 2.77 Å and 4 Mn at 2.77 Å [cuboctahedron]", "Pd2": "4 Mn (2 at 2.73, 1 at 2.81 and 1 at 2.82 Å), 6 Pd (2 at 2.76 and 4 at 2.79 Å) and 2 Au at 2.78 Å [cuboctahedron]", "Pd3": "4 Mn (2 at 2.75 and 2 at 2.77 Å), 7 Pd (2 at 2.76, 3 at 2.77 and 2 at 2.79 Å) and 1 Au at 2.78 Å [cuboctahedron]", "Au": "8 Pd (2 at 2.77 and 6 at 2.78 Å) and 4 Mn at 2.82 Å [cuboctahedron]"}, "shortest_distances_of_other_pairs_Å": {"Mn–Mn": 3.87, "Au–Au": 3.94}, "lowest_mixture_of_other_formulas": [{"formula": "MnPd3", "space_group": "I4/mmm", "share_of_atoms": 0.5, "formation_energy_eV_per_atom": -0.364, "structure_is_from": "the Materials Project"}, {"formula": "MnPd2Au", "space_group": "P4/mmm", "share_of_atoms": 0.5, "formation_energy_eV_per_atom": -0.409, "structure_is_from": "Alexandria"}], "energy_above_that_mixture_meV_per_atom": 5}, "notes_on_the_results": {"notes": ["The relaxed crystal is itself among the listed phases, one from OQMD."]}, "run_times": {"relaxation_and_ground_state": ["The learned potential PET-OMat, first guess at the structure, which DFT may not use (16 atoms): 12 s on 4 vCPUs (AMD EPYC).", "r²SCAN single point (16 atoms, 32 k-points, spin-polarised): 33 s on 4 vCPUs (Intel Xeon).", "r²SCAN single point, 22 runs (spin-polarised): from 10 s (16 atoms, 150 k-points, light settings) to 5.1 min (64 atoms, 112 k-points) on 16 vCPUs, summing to 16 min.", "r²SCAN relaxation, 4 runs (spin-polarised, 4 steps): from 42 s (16 atoms, 180 k-points) to 1.8 min (64 atoms, 48 k-points) on 16 vCPUs, summing to 5.3 min.", "r²SCAN single point with band energies (16 atoms, 448 k-points, bands at 179 k-points, spin-polarised): 1.9 min on 16 vCPUs (Intel Xeon).", "r²SCAN single point with density of states (16 atoms, 108 k-points, 864-point k-mesh for the density of states, spin-polarised): 69 s on 16 vCPUs (Intel Xeon).", "r²SCAN+SOC single point with density of states (16 atoms, 108 k-points, 864-point k-mesh for the density of states): 2.7 min on 16 vCPUs (AMD EPYC).", "Together these used 7.3 vCPU-hours."]}}